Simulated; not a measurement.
{"subject": "A step of wet etching: the Si–Ge bond of SiH(GeH₃)(SiH₃)–GeH₃, attacked in water by OH⁻, with 3 further water molecules", "context": "The cluster is a free molecule that stands for one site of SiGe, with no lattice to hold it. The etchant is met in TMAH, KOH and ammonia baths. Clusters and etchants are crossed systematically, so this needn't be a workable etch, and one step's rate isn't a film's etch rate.", "cluster_smiles": "[SiH3][SiH:1]([GeH3])[GeH3:2]", "etchant_smiles": "[OH-:3]", "numbered_atoms": "1 is the centre, 2 leaves it, and 3 or an atom like it attacks. Protons on N, O, S and halogens are free to move, so the names are of the starting forms.", "total_charge": -1, "method": {"search": "A learned potential (OrbMol-v2), with a correction for the solvent that we fitted to DFT, searched at random for the complexes, intermediates and saddles, with protons passing directly or by way of the other molecules. It kept only paths on which the named etchant breaks the named bond, though a water may bind the centre too, and which leave the cluster's other bonds whole. So an attack by another of the molecules, on another bond or on a capping group may be faster. Most of that search ran on a quicker network that we taught to copy the potential, which then refined the lowest. All structures are closed shells, so no path by way of radicals, or of the solid's own electrons and holes, was searched.", "structures_and_vibrations": "B3LYP-D4 in PySCF, in a C-PCM continuum of water with SMD's radii (but at least 2 Å for metals), then converged the lowest candidates, followed each saddle downhill to both its ends by relaxations in short steps, and gave the vibrations, by differences of its forces. Its basis is def2-SVP on H to F, and def2-TZVP on heavier atoms without the main groups' f functions, with diffuse functions on N, chalcogens and halogens. Every structure, vibration and energy here is from DFT or beyond. ", "energies": "Final energies are single points by PySCF, in the def2-TZVPD basis with density fitting, in SMD's continuum of water at 25 °C, with SMD18's radii for Br and I and at least 2 Å for each metal. Elements past Kr have def2's scalar-relativistic core potentials, and there is no other relativity, no spin–orbit coupling and no counterpoise correction. The second continuum is C-PCM, with 1.2 times the van der Waals radii (1.32 Å for H, and at least 2.4 Å for metals) and no surface tensions. The values in a vacuum are on the same structures. There most ions with two or more negative charges don't bind their last electrons, which only the basis holds in. CCSD(T) is a composite estimate of its basis limit in a vacuum, with ωB97M-V's solvation energy added: Hartree–Fock in quadruple zeta, MP2's correlation extrapolated from triple and quadruple zeta (both by PySCF), and Psi4's DLPNO-CCSD(T) less its local MP2 in triple zeta, with its normal cut-offs, but for a tight one on pairs and looser ones on triples. The bases are jun-cc-pV(n+d)Z for H, B to F and Al to Cl, cc-pwCVnZ for the d block, and aug-cc-pwCVnZ less its highest diffuse shell for the heavier p block, with core potentials from Cu on. The d block's outer cores and the heavier p block's d shells are correlated, and other cores are frozen. On 14 small reactions of ours, the local approximation was 0.014 eV (0.6% of their mean size) from canonical CCSD(T) on average, and at most 0.04 eV (3%), and bound every complex a little too weakly.", "charges_and_bond_orders": "Charges, Wiberg's bond orders (both in intrinsic atomic orbitals) and frontier levels are ωB97M-V's in SMD. Atoms are numbered by their lines in that point's own structure, and angles are in degrees.", "free_energies": "A free energy adds to each method's energy the zero-point and thermal terms of a rigid rotor and harmonic oscillator, with Grimme's free-rotor entropy for soft modes, at 1 mol/L. Each state is the lowest arrangement that was found for it, with no symmetry number or entropy of conformers, so values are for one bond. Changes of conformer and of hydrogen bonds, the moves of protons away from an intermediate's centre or within the reactants' and products' complexes, and a metal's uptake of water are all taken to be fast.", "barriers_and_rates": "The barrier is the largest rise in free energy along the path, from the separate reactants, their complex, or any intermediate that is reached before that rise's top. B3LYP-D4, with estimated thermal terms, judges which minima off the path are so reached. But where such a minimum seemed deep enough to raise the barrier, and its way in lay within about 30 kJ/mol of that top, ωB97M-V at 25 °C settles it for all methods. Every method's barrier is along the path that is lowest by ωB97M-V, which needn't be its own lowest. Rates are Eyring's, with no tunnelling or recrossing. The continuum is that of pure water at 25 °C at every temperature, which is a rough stand-in for a hot or concentrated bath, and its own entropy is counted in the energy. Bringing molecules together costs a gas's entropy here, so a barrier from the separate reactants probably grows too fast with temperature, by roughly 15 kJ/mol in 100 K, and these rates give no reliable activation energy."}, "known_errors": "These calculations missed their check against measurements, in every method. On 31 measured rates of molecules in water, ωB97M-V's barriers are 13 kJ/mol (17%) off on average, which is over a hundredfold in rate. It orders 49 of 53 clearly different pairs of molecules' rates rightly, but its differences are about as far off as the measured ones are large. Against 19 etch rates of Si, Ge and their compounds, each taken as one site's barrier, it's 27 kJ/mol (30%) off, and orders only 16 of 21 clear pairs rightly, so it doesn't predict selectivities. Its 22 activation energies are 30 kJ/mol (51%) too low on average. No molecule tested an oxidation, fluoride's attack on Si, or any bond of Si or Ge but Si–O, and nothing tested HfO₂, ZrO₂, a low-k film or any III–V compound but AlN. For bonds of Ge, ωB97M-V rightly makes SiGe slower than Si in TMAH, but with a barrier 40 kJ/mol (46%) too high. That of Ge in H₂O₂ is 57 (83%) too high, which wrongly makes it slower than Si there, though it really etches far faster. Water's own path also runs in such a bath, so a barrier above water's doesn't mean that this etchant slows the step. In our own tests, three new searches in place of the one, with an earlier and less thorough way of following them up, moved 102 barriers by 4 kJ/mol (6%) on average, 13 of them by over 10, and by at most 26. Converging and vibrating the structures again in a triple-zeta basis on every atom moved 21 smaller cases' barriers by 1.2 kJ/mol (1.4%) on average, and by at most 4. The forces leave out the grid's response. Adding it, on a finer grid, moved 34 structures' free energies by 0.3 kJ/mol on average (0.4% of a typical barrier), and by at most 3.", "separate_reactants": {"about": "The zero of every level is the cluster alone at 1 mol/L, and the etchant together with its waters at 1 mol/L, each in the continuum.", "cluster": {"centre": "Si2", "centre's_charge": 0.09, "centre's_neighbours": [{"atoms": "Si2–Ge4", "group": "GeH₃, which leaves", "length_ang": 2.392, "bond_order": 0.99, "charge": 0.25}, {"atoms": "Si2–Si1", "group": "SiH₃", "length_ang": 2.343, "bond_order": 1.0, "charge": 0.41, "angle_from_the_leaving_atom": 110}, {"atoms": "Si2–Ge3", "group": "GeH₃", "length_ang": 2.392, "bond_order": 0.99, "charge": 0.25, "angle_from_the_leaving_atom": 110}, {"atoms": "Si2–H8", "group": "H", "length_ang": 1.49, "bond_order": 0.96, "charge": -0.1, "angle_from_the_leaving_atom": 109}], "highest_filled_eV": -9.526, "lowest_empty_eV": 1.182}, "etchant_with_its_waters": {"molecules": "OH⁻ + 3 H₂O", "highest_filled_eV": -9.85}}, "mechanism": "associative: the centre takes a new group, and the bond breaks afterwards", "lowest_path_found": [{"point": "the reactants' complex", "molecules": "Ge₂Si₂H₁₀ + OH⁻ + 3 H₂O", "free_energy_at_25_C_kJ_per_mol": {"ωB97M-V": 28.6, "PBE0-D3(BJ)": 28.5, "r²SCAN-D4": 28.3, "LC-ωPBE-D3(BJ)": 29.1, "ωB97M-V in C-PCM": 38.0}, "energy_without_thermal_terms_by_ωB97M-V_kJ_per_mol": -21.8, "centre": "Si2", "centre's_charge": 0.09, "centre's_neighbours": [{"atoms": "Si2–Ge4", "group": "GeH₃, which leaves", "length_ang": 2.39, "bond_order": 0.99, "charge": 0.24}, {"atoms": "Si2–Si1", "group": "SiH₃", "length_ang": 2.344, "bond_order": 1.0, "charge": 0.41, "angle_from_the_leaving_atom": 109}, {"atoms": "Si2–Ge3", "group": "GeH₃", "length_ang": 2.391, "bond_order": 0.99, "charge": 0.24, "angle_from_the_leaving_atom": 111}, {"atoms": "Si2–H12", "group": "H", "length_ang": 1.488, "bond_order": 0.96, "charge": -0.1, "angle_from_the_leaving_atom": 110}], "imaginary_modes_counted_as_real_per_cm": ["20i"]}, {"point": "saddle 1", "what": "Between the two ends of its descents, Si2–O7 forms.", "unstable_mode_per_cm": "115i", "that_mode_mostly_changes": ["Si2–O7"], "free_energy_at_25_C_kJ_per_mol": {"ωB97M-V": 51.9, "PBE0-D3(BJ)": 56.6, "r²SCAN-D4": 52.2, "LC-ωPBE-D3(BJ)": 60.5, "ωB97M-V in C-PCM": 43.3}, "energy_without_thermal_terms_by_ωB97M-V_kJ_per_mol": -15.6, "centre": "Si2", "centre's_charge": 0.24, "centre's_neighbours": [{"atoms": "Si2–Ge4", "group": "GeH₃, which leaves", "length_ang": 2.385, "bond_order": 0.98, "charge": 0.23}, {"atoms": "Si2–Si1", "group": "SiH₃", "length_ang": 2.333, "bond_order": 0.99, "charge": 0.4, "angle_from_the_leaving_atom": 116}, {"atoms": "Si2–Ge3", "group": "GeH₃", "length_ang": 2.447, "bond_order": 0.88, "charge": 0.11, "angle_from_the_leaving_atom": 101}, {"atoms": "Si2–O7", "group": "OH", "length_ang": 2.388, "bond_order": 0.14, "charge": -0.91, "hydrogen_bonds_accepted": 2, "angle_from_the_leaving_atom": 83}, {"atoms": "Si2–H12", "group": "H", "length_ang": 1.482, "bond_order": 0.94, "charge": -0.12, "angle_from_the_leaving_atom": 117}]}, {"point": "intermediate 1", "what": "an adduct", "molecules": "Ge₂Si₂H₁₁O⁻ + 3 H₂O", "free_energy_at_25_C_kJ_per_mol": {"ωB97M-V": 24.2, "PBE0-D3(BJ)": 32.2, "r²SCAN-D4": 30.1, "LC-ωPBE-D3(BJ)": 43.4, "ωB97M-V in C-PCM": 15.4}, "energy_without_thermal_terms_by_ωB97M-V_kJ_per_mol": -41.2, "centre": "Si2", "centre's_charge": 0.55, "centre's_neighbours": [{"atoms": "Si2–Ge4", "group": "GeH₃, which leaves", "length_ang": 2.889, "bond_order": 0.43, "charge": -0.2}, {"atoms": "Si2–Si1", "group": "SiH₃", "length_ang": 2.332, "bond_order": 0.98, "charge": 0.35, "angle_from_the_leaving_atom": 80}, {"atoms": "Si2–Ge3", "group": "GeH₃", "length_ang": 2.384, "bond_order": 0.97, "charge": 0.19, "angle_from_the_leaving_atom": 83}, {"atoms": "Si2–O5", "group": "OH", "length_ang": 1.781, "bond_order": 0.51, "charge": -0.87, "hydrogen_bonds_accepted": 2, "angle_from_the_leaving_atom": 176}, {"atoms": "Si2–H12", "group": "H", "length_ang": 1.486, "bond_order": 0.9, "charge": -0.15, "angle_from_the_leaving_atom": 78}]}, {"point": "held point 1", "what": "No clearly lower saddle was found for this part, in which Si2–Ge4 breaks. So B3LYP-D4 held that bond at a series of lengths, and relaxed each structure from its neighbour, starting from an arrangement that the learned potential had searched for. All of that scan lies under a minimum with the bond whole, in another arrangement, so this is that minimum, with the bond held. Any barrier between the two arrangements isn't counted.", "scan's_lengths_ang": [2.9, 2.9, 3.06], "scan's_B3LYP-D4_energies_above_a_minimum_with_the_bond_whole_kJ_per_mol": [-0.6, -0.8, -2.0], "free_energy_at_25_C_kJ_per_mol": {"ωB97M-V": 24.8, "PBE0-D3(BJ)": 32.9, "r²SCAN-D4": 30.7, "LC-ωPBE-D3(BJ)": 44.1, "ωB97M-V in C-PCM": 16.1}, "energy_without_thermal_terms_by_ωB97M-V_kJ_per_mol": -41.2, "centre": "Si2", "centre's_charge": 0.55, "centre's_neighbours": [{"atoms": "Si2–Ge4", "group": "GeH₃, which leaves", "length_ang": 2.889, "bond_order": 0.43, "charge": -0.2}, {"atoms": "Si2–Si1", "group": "SiH₃", "length_ang": 2.332, "bond_order": 0.98, "charge": 0.35, "angle_from_the_leaving_atom": 80}, {"atoms": "Si2–Ge3", "group": "GeH₃", "length_ang": 2.384, "bond_order": 0.97, "charge": 0.19, "angle_from_the_leaving_atom": 83}, {"atoms": "Si2–O5", "group": "OH", "length_ang": 1.781, "bond_order": 0.51, "charge": -0.87, "hydrogen_bonds_accepted": 2, "angle_from_the_leaving_atom": 176}, {"atoms": "Si2–H12", "group": "H", "length_ang": 1.486, "bond_order": 0.9, "charge": -0.15, "angle_from_the_leaving_atom": 78}]}, {"point": "intermediate 2", "what": "an intermediate with the bond broken and a new group on the centre", "molecules": "GeSi₂H₈O + GeH₃⁻ + 3 H₂O", "free_energy_at_25_C_kJ_per_mol": {"ωB97M-V": 22.7, "PBE0-D3(BJ)": 33.2, "r²SCAN-D4": 26.9, "LC-ωPBE-D3(BJ)": 46.3, "ωB97M-V in C-PCM": 16.8}, "energy_without_thermal_terms_by_ωB97M-V_kJ_per_mol": -39.1, "centre": "Si2", "centre's_charge": 0.69, "centre's_neighbours": [{"atoms": "Si2–Ge4", "group": "GeH₃, which leaves", "length_ang": 4.127, "bond_order": 0, "charge": -0.37}, {"atoms": "Si2–Si1", "group": "SiH₃", "length_ang": 2.352, "bond_order": 0.97, "charge": 0.35, "angle_from_the_leaving_atom": 69}, {"atoms": "Si2–Ge3", "group": "GeH₃", "length_ang": 2.391, "bond_order": 0.97, "charge": 0.2, "angle_from_the_leaving_atom": 144}, {"atoms": "Si2–O6", "group": "OH", "length_ang": 1.677, "bond_order": 0.73, "charge": -0.87, "hydrogen_bonds_accepted": 2, "angle_from_the_leaving_atom": 48}, {"atoms": "Si2–H12", "group": "H", "length_ang": 1.491, "bond_order": 0.9, "charge": -0.16, "angle_from_the_leaving_atom": 105}], "imaginary_modes_counted_as_real_per_cm": ["16i"]}, {"point": "saddle 2", "what": "Between the two ends of its descents, H19 moves from O5 to Ge4.", "unstable_mode_per_cm": "1353i", "that_mode_mostly_changes": ["O5–H19", "Ge4–H19"], "free_energy_at_25_C_kJ_per_mol": {"ωB97M-V": 33.1, "PBE0-D3(BJ)": 37.0, "r²SCAN-D4": 23.9, "LC-ωPBE-D3(BJ)": 49.4, "ωB97M-V in C-PCM": 23.3}, "energy_without_thermal_terms_by_ωB97M-V_kJ_per_mol": -15.7, "centre": "Si2", "centre's_charge": 0.72, "centre's_neighbours": [{"atoms": "Si2–Ge4", "group": "GeH₃, which leaves", "length_ang": 4.074, "bond_order": 0, "charge": -0.1}, {"atoms": "Si2–Si1", "group": "SiH₃", "length_ang": 2.357, "bond_order": 0.95, "charge": 0.33, "angle_from_the_leaving_atom": 70}, {"atoms": "Si2–Ge3", "group": "GeH₃", "length_ang": 2.397, "bond_order": 0.95, "charge": 0.17, "angle_from_the_leaving_atom": 137}, {"atoms": "Si2–O5", "group": "OH", "length_ang": 1.646, "bond_order": 0.81, "charge": -0.94, "hydrogen_bonds_accepted": 2, "angle_from_the_leaving_atom": 43}, {"atoms": "Si2–H12", "group": "H", "length_ang": 1.495, "bond_order": 0.89, "charge": -0.17, "angle_from_the_leaving_atom": 114}], "other_changing_bonds": [{"atoms": "Ge4–H19", "length_ang": 1.832, "bond_order": 0.56}, {"atoms": "O5–H19", "length_ang": 1.26, "bond_order": 0.37}], "other_imaginary_modes_counted_as_real_per_cm": ["8i"]}, {"point": "the products' complex", "molecules": "GeSi₂H₇O⁻ + GeH₄ + 3 H₂O", "free_energy_at_25_C_kJ_per_mol": {"ωB97M-V": -44.1, "PBE0-D3(BJ)": -25.9, "r²SCAN-D4": -40.5, "LC-ωPBE-D3(BJ)": -32.0, "ωB97M-V in C-PCM": -44.3}, "energy_without_thermal_terms_by_ωB97M-V_kJ_per_mol": -100.7, "centre": "Si2", "centre's_charge": 0.78, "centre's_neighbours": [{"atoms": "Si2–Ge4", "group": "GeH₄, which leaves", "length_ang": 4.737, "bond_order": 0, "charge": 0.38}, {"atoms": "Si2–Si1", "group": "SiH₃", "length_ang": 2.362, "bond_order": 0.93, "charge": 0.3}, {"atoms": "Si2–Ge3", "group": "GeH₃", "length_ang": 2.41, "bond_order": 0.91, "charge": 0.13}, {"atoms": "Si2–O8", "group": "O", "length_ang": 1.61, "bond_order": 0.93, "charge": -1.07, "hydrogen_bonds_accepted": 2}, {"atoms": "Si2–H12", "group": "H", "length_ang": 1.504, "bond_order": 0.86, "charge": -0.2}]}], "barrier": {"at_25_C_kJ_per_mol": {"ωB97M-V": 51.9, "PBE0-D3(BJ)": 56.6, "r²SCAN-D4": 52.2, "LC-ωPBE-D3(BJ)": 60.5, "ωB97M-V in C-PCM": 43.3}, "range_over_the_methods_kJ_per_mol": 17.2, "that_range_as_percent_of_ωB97M-V's_barrier": 33, "by_ωB97M-V_it_runs": "from the separate reactants to saddle 1", "its_parts_by_ωB97M-V_kJ_per_mol": {"energy_in_a_vacuum": -91.8, "the_continuum": 76.2, "zero_point_energy": 10.9, "thermal_enthalpy": -2.3, "minus_T_times_entropy": 59.0}, "the_same_rise_by_the_structures'_B3LYP-D4_kJ_per_mol": 63.8}, "rates": [{"celsius": 25, "barrier_by_ωB97M-V_kJ_per_mol": 51.9, "log10_of_the_rate_per_second_with_1_mol_per_L_of_etchant": {"ωB97M-V": 3.7, "PBE0-D3(BJ)": 2.9, "r²SCAN-D4": 3.6, "LC-ωPBE-D3(BJ)": 2.2, "ωB97M-V in C-PCM": 5.2}, "log10_of_the_dilute_rate_constant_from_the_separate_reactants_by_ωB97M-V_L_per_mol_s": 3.7}, {"celsius": 80, "barrier_by_ωB97M-V_kJ_per_mol": 62.5, "log10_of_the_rate_per_second_with_1_mol_per_L_of_etchant": {"ωB97M-V": 3.6, "PBE0-D3(BJ)": 2.9, "r²SCAN-D4": 3.6, "LC-ωPBE-D3(BJ)": 2.4, "ωB97M-V in C-PCM": 4.9}}], "net_reaction": {"about": "That bond's reaction with the neutral reagent, between separate molecules in the continuum with no explicit water, each at 1 mol/L but for water, which is pure. Against eight measured equilibria, ωB97M-V's net reactions are 28 kJ/mol (109%) too favourable for the four in which HF replaces a borate's OH, and 6 (47%) off on average for the rest.", "smiles": "O + [SiH3][SiH]([GeH3])[GeH3] >> O[SiH]([SiH3])[GeH3] + [GeH4]", "free_energy_at_25_C_kJ_per_mol": {"ωB97M-V": -47.2, "PBE0-D3(BJ)": -30.6, "r²SCAN-D4": -43.2, "LC-ωPBE-D3(BJ)": -37.7, "CCSD(T)": -41.5, "ωB97M-V in C-PCM": -51.4}, "energy_without_thermal_terms_by_ωB97M-V_kJ_per_mol": -28.7}, "other_saddles_or_held_points": {"about": "These are the structures' own B3LYP-D4 energies, with no thermal terms, above the reactants' complex. None is on the paths above.", "list": [{"between": ["the reactants' complex", "intermediate 2"], "is_a_saddle": true, "energy_kJ_per_mol": 34.6, "changing_bonds_ang": ["Si–Ge 2.43", "Si–O 2.50", "O–H 1.42", "O–H 1.07"]}]}, "starts_in_the_search": 9186, "series": ["SiH–GeH₃, with SiH₃ or GeH₃ on the centre, in which what changes is the number of GeH₃ groups on the centre", "SiH(GeH₃)(SiH₃)–GeH₃ with each etchant"], "structures_ang": {"the separate cluster": ["Si -1.937 -0.608 0.933", "Si -0.317 0.484 -0.358", "Ge 1.332 1.467 1.070", "Ge 0.727 -1.076 -1.842", "H -2.601 0.336 1.872", "H -1.293 -1.685 1.732", "H -2.983 -1.226 0.074", "H -0.971 1.559 -1.157", "H 0.694 2.475 2.049", "H 2.033 0.369 1.898", "H 2.407 2.207 0.246", "H 1.813 -0.384 -2.692", "H 1.397 -2.203 -1.029", "H -0.302 -1.716 -2.797"], "the reactants' complex": ["Si -1.867 -2.996 -1.079", "Si -0.571 -1.142 -0.465", "Ge 1.271 -1.892 0.863", "Ge 0.204 -0.052 -2.446", "O 2.497 2.137 0.343", "O 0.250 2.484 1.634", "O -0.441 0.524 3.208", "O -1.230 2.948 -0.469", "H -1.041 -3.946 -1.870", "H -3.031 -2.588 -1.911", "H -2.380 -3.714 0.119", "H -1.416 -0.205 0.324", "H 2.183 -0.731 1.300", "H 0.772 -2.628 2.125", "H 2.117 -2.887 0.038", "H -0.980 0.337 -3.358", "H 0.995 1.234 -2.127", "H 1.129 -0.999 -3.238", "H 2.236 1.653 -0.455", "H 1.627 2.274 0.852", "H 0.305 3.300 2.151", "H -0.184 1.293 2.590", "H -1.144 0.054 2.737", "H -0.645 2.766 -1.219", "H -0.655 2.774 0.352"], "saddle 1": ["Si -1.147 0.294 2.260", "Si 0.168 0.852 0.416", "Ge 1.522 2.686 1.305", "Ge -0.954 1.964 -1.370", "O 0.056 -1.451 -2.757", "O 0.044 -3.131 0.707", "O -0.996 -1.055 -0.426", "O 1.879 -3.103 -1.415", "H -2.585 0.192 1.892", "H -1.051 1.302 3.356", "H -0.727 -1.011 2.839", "H 1.258 -0.080 0.038", "H 2.515 3.320 0.286", "H 2.414 2.299 2.523", "H 0.673 3.886 1.816", "H -0.881 3.507 -1.237", "H -0.327 1.608 -2.738", "H -2.451 1.585 -1.439", "H 0.348 -0.583 -3.071", "H 0.357 -2.848 1.578", "H -0.418 -2.309 0.310", "H -0.406 -1.262 -1.864", "H -1.961 -0.977 -0.426", "H 1.340 -2.506 -1.983", "H 1.331 -3.177 -0.601"], "intermediate 1": ["Si 2.121 -0.201 1.729", "Si 0.688 0.800 0.184", "Ge 0.095 -0.548 -1.690", "Ge 3.193 1.077 -1.228", "O -0.891 0.727 1.004", "O -4.126 -1.369 0.251", "O -3.156 1.186 -0.482", "O -1.693 -1.832 1.618", "H 3.247 0.691 2.124", "H 2.705 -1.440 1.146", "H 1.445 -0.609 3.001", "H 0.772 2.275 0.016", "H 1.105 -1.707 -1.848", "H -1.316 -1.189 -1.597", "H 0.125 0.259 -3.009", "H 4.124 2.229 -0.651", "H 3.087 1.612 -2.721", "H 4.319 -0.018 -1.470", "H -0.955 1.267 1.809", "H -3.320 -1.646 0.740", "H -3.886 -0.472 -0.071", "H -2.872 1.172 -1.409", "H -2.322 1.061 0.035", "H -1.375 -0.916 1.420", "H -1.113 -2.409 1.099"], "held point 1": ["Si 2.121 -0.201 1.729", "Si 0.688 0.800 0.184", "Ge 0.095 -0.548 -1.690", "Ge 3.193 1.077 -1.228", "O -0.891 0.727 1.004", "O -4.126 -1.369 0.251", "O -3.156 1.186 -0.482", "O -1.693 -1.832 1.618", "H 3.247 0.691 2.124", "H 2.705 -1.440 1.146", "H 1.445 -0.609 3.001", "H 0.772 2.275 0.016", "H 1.105 -1.707 -1.848", "H -1.316 -1.189 -1.597", "H 0.125 0.259 -3.009", "H 4.124 2.229 -0.651", "H 3.087 1.612 -2.721", "H 4.319 -0.018 -1.470", "H -0.955 1.267 1.809", "H -3.320 -1.646 0.740", "H -3.886 -0.472 -0.071", "H -2.872 1.172 -1.409", "H -2.322 1.061 0.035", "H -1.375 -0.916 1.420", "H -1.113 -2.409 1.099"], "intermediate 2": ["Si -1.744 -2.394 -0.724", "Si -1.123 -0.126 -0.781", "Ge 0.287 0.302 -2.663", "Ge -1.197 -1.564 3.087", "O 2.497 0.359 0.335", "O -0.267 0.310 0.593", "O 0.120 3.096 0.951", "O 2.542 2.972 -0.532", "H -2.246 -2.775 -2.075", "H -0.567 -3.246 -0.412", "H -2.819 -2.682 0.260", "H -2.350 0.713 -0.900", "H 1.560 -0.568 -2.603", "H -0.461 -0.035 -3.971", "H 0.721 1.782 -2.730", "H -0.687 -1.422 4.594", "H -2.746 -1.666 3.456", "H -0.962 -3.140 2.990", "H 2.699 -0.268 -0.376", "H -0.523 -0.216 1.433", "H 2.601 2.017 -0.283", "H 0.953 3.171 0.438", "H -0.080 2.138 0.908", "H 1.523 0.280 0.466", "H 2.269 2.961 -1.462"], "saddle 2": ["Si 0.801 0.773 2.890", "Si 0.316 1.324 0.651", "Ge 2.379 1.776 -0.483", "Ge -1.800 -1.982 1.742", "O -0.491 0.112 -0.117", "O -0.445 -0.619 -3.939", "O -2.176 0.696 -2.144", "O 0.998 -1.533 -1.696", "H 1.602 1.873 3.498", "H 1.611 -0.473 2.973", "H -0.414 0.586 3.730", "H -0.478 2.591 0.658", "H 3.267 0.510 -0.539", "H 3.197 2.883 0.221", "H 2.146 2.231 -1.942", "H -2.469 -3.250 1.089", "H -0.863 -2.672 2.804", "H -2.970 -1.499 2.680", "H -1.040 -0.740 0.631", "H 0.150 -0.984 -3.248", "H -1.121 -0.141 -3.411", "H -2.998 0.212 -1.976", "H -1.594 0.488 -1.365", "H 1.912 -1.219 -1.620", "H 0.480 -0.943 -1.088"], "the products' complex": ["Si 2.154 -0.464 -2.059", "Si 1.559 1.253 -0.551", "Ge -0.353 2.379 -1.493", "Ge -2.398 -1.349 -0.433", "O -0.920 -1.465 3.054", "O -0.983 1.199 2.129", "O 1.405 -1.809 1.513", "O 1.310 0.739 0.955", "H 1.068 -1.466 -2.247", "H 3.365 -1.214 -1.613", "H 2.465 0.103 -3.404", "H 2.667 2.263 -0.658", "H -0.853 3.544 -0.600", "H -0.032 3.000 -2.877", "H -1.571 1.450 -1.707", "H -2.833 -1.323 -1.910", "H -3.113 -0.216 0.324", "H -2.792 -2.703 0.186", "H -0.880 -1.160 -0.344", "H -1.650 1.204 1.426", "H -0.104 1.053 1.649", "H -1.047 -0.523 2.798", "H -0.100 -1.708 2.568", "H 1.415 -0.822 1.285", "H 2.222 -1.964 2.008"]}, "run_times": ["search by a learned potential (OrbMol-v2) plus a model of solvation (25 atoms): 877 s on 32 vCPUs (AMD EPYC).", "convergence of saddles, with the descents to their ends, by B3LYP-D4 in C-PCM water, in PySCF, 5 runs (25 atoms): 405 to 749 s each on 8 vCPUs (AMD EPYC, Intel Xeon).", "relaxation of the lowest candidates by B3LYP-D4 in C-PCM water, in PySCF, 4 runs (25 atoms): 328 to 479 s each on 8 vCPUs (AMD EPYC, Intel Xeon).", "vibrations by B3LYP-D4 in C-PCM water, in PySCF, 8 runs (14 to 25 atoms): 206 to 1,092 s each on 16 vCPUs (AMD EPYC).", "def2-TZVPD single points in PySCF, in four functionals in SMD water, and in ωB97M-V also in C-PCM and a vacuum, 12 runs (3 to 25 atoms): 18 to 779 s each on 4 vCPUs (AMD EPYC).", "search by a learned potential (OrbMol-v2) plus a model of solvation, 5 runs (11 to 25 atoms): 18 to 541 s each on 16 vCPUs (AMD EPYC, Intel Xeon).", "relaxed scan of a bond by B3LYP-D4 in C-PCM water, in PySCF (25 atoms): 174 s on 8 vCPUs (AMD EPYC).", "relaxation of the lowest candidates by B3LYP-D4 in C-PCM water, in PySCF, 5 runs (3 to 14 atoms): 17 to 108 s each on 4 vCPUs (AMD EPYC).", "vibrations by B3LYP-D4 in C-PCM water, in PySCF, 4 runs (3 to 12 atoms): 7 to 265 s each on 4 vCPUs (AMD EPYC).", "search by a learned potential (OrbMol-v2) plus a model of solvation, 2 runs (3 to 5 atoms): 10 to 15 s each on 4 vCPUs (AMD EPYC)."]}